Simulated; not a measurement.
{"formula": "TeS", "space_group": "P1", "property": "spin–orbit splittings at the band edges", "method": {"name": "r²SCAN with spin–orbit coupling", "program": "dft", "known_error": "In our tests on 11 semiconductors with no atom heavier than tellurium, r²SCAN's split-off energies were typically 5% under the measured ones (in Carrier and Wei, arXiv:cond-mat/0403409), while its gaps are usually too narrow, and its spin splittings have had only one test against measurement (Sakano et al., arXiv:1205.3005)."}, "notes": ["The bands, and so the gap, were made self-consistent with spin–orbit coupling, with no atom moved.", "Coordinates of k are in the reciprocal axes of the conventional cell.", "The remaining notes are on the crystal's structure and ground state.", "Without spin–orbit coupling, a narrow gap in r²SCAN+rVV10 of a compound of Sb, Te, Hg or Tl can be too wide as well as too narrow.", "With spin–orbit coupling a gap in r²SCAN+rVV10 is usually too narrow, so it needn't be nearer the real one than the gap without."], "values": {"r²SCAN_gap_without_the_coupling_eV": 1.04, "r²SCAN_gap_with_the_coupling_eV": 0.9, "valence_top_at": "near k = (−0.38, 0.15, 0.14)", "conduction_bottom_at": "near k = (0.02, 0.01, −0.11)", "valence_spin_splitting_meV": 100, "conduction_spin_splitting_meV": 85, "conduction_spin_splitting_coefficient_α_eV_Å": 0.77}, "structure": {"cell": {"a": 4.274, "b": 4.384, "c": 10.332, "alpha": 89.4, "beta": 89.12, "gamma": 62.41}, "sites": [["Te", "1a", 0, 0, 0], ["Te", "1a", 0.0013, 1.0016, 0.524], ["Te", "1a", 0.7335, 0.7283, 0.3352], ["S", "1a", 0.5356, 0.1928, 0.1678], ["S", "1a", 0.5262, 0.2045, 0.6948], ["S", "1a", 0.725, 0.8136, 0.8319]], "relaxed_in": "r²SCAN+rVV10", "starting_structure": "a guess, made by putting other elements into another crystal's structure, and relaxing or resizing it with learned potentials"}, "ground_state": {"method": "r²SCAN+rVV10", "program": "dft", "energy_above_hull_meV_per_atom": 38, "magnetic_order": "none"}, "notes_on_the_results": {"notes": ["Without the coupling, the conduction edge at Γ has three levels within 541 meV. With it, the second pair of levels there lies 402 meV higher than the first, and the third 653 meV higher. The closest fit to one threefold level has a split-off energy of 312 meV. That doesn't count as a value, since levels so far apart may be unrelated, and fit by chance.", "Without the coupling, the valence edge isn't a threefold level that lies clear of the other bands, so it gets no split-off energy.", "Spins at the valence edge: the band's two branches lie 102 meV apart, with their spins roughly along [1 −3 2]. The edge is a valley away from the k-points at which time reversal makes them meet, so it has no linear coefficient. Of such points the band comes nearest to the edge at the zone-boundary point k = (0.5, 0, 0), 85 meV lower, near which its branches part by 2αk, with α of 0.44 eV Å roughly along [2 −2 −3], 0.19 roughly along [2 1 0], and 0.08 at right angles to both.", "Spins at the conduction edge: the band's two branches lie 85 meV apart. The edge lies 0.071 Å⁻¹ from Γ, where time reversal makes them meet, and 22 meV lower than the band there. Near Γ they part by 2αk, with a linear coefficient α of 0.77 eV Å roughly along [3 2 −1], 0.20 roughly along [1 −1 0], and next to nothing at right angles to both. The spins keep mostly to one axis, roughly along [3 1 0]. Their component along it makes up 93% of their squared length, with each direction of k weighted by its splitting squared. By the same measure, Rashba's pattern makes up 24%."]}, "run_times": {"this_property": ["r²SCAN single point, 2 runs (6 atoms): 5 s (50 k-points) and 14 s (252 k-points) on 4 vCPUs (AMD EPYC).", "r²SCAN single point with band energies, 5 runs (6 atoms, 50 k-points): from 7 s (bands at 15 k-points) to 16 s (bands at 171 k-points) on 4 vCPUs (AMD EPYC), summing to 46 s.", "r²SCAN+SOC single point with band energies (6 atoms, 50 k-points, with a search for the band edges over many further k-points): 19 s on 16 vCPUs (AMD EPYC).", "Together these used 9.4 vCPU-minutes."]}}